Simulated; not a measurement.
{"formula": "Ca2ThPuN4", "space_group": "P2/m", "property": "refractive index and optical absorption", "method": {"name": "r²SCAN by independent particles, moved to HSE06's gap, without excitons, local fields, phonons or spin–orbit coupling", "program": "dft", "known_error": "We have no test on magnets, and in our tests on 54 other crystals with direct gaps over 1.2 eV, it missed the refractive index measured below the gap by 3% on average."}, "notes": ["In a magnet one shift for all transitions is crude, and those within an ion's own shell, which colour many such crystals, are missing. With Pu, spin–orbit coupling could lower the edge by anything from almost nothing to about 1.2 eV, and no value from this spectrum is corrected for that. If p, d or f levels of Pu form a band edge, spin–orbit coupling mixes them, which can brighten a weak or forbidden transition, though not one that parity forbids, and can shrink the spread between polarisations. r²SCAN misplaces the f levels of Pu, so the transitions from or to them are unreliable.", "Spin–orbit coupling, which is left out, splits a partly filled f shell, and may change the gap and this spectrum markedly.", "The onsets share the error of HSE06's gap. We have no test on such magnets, and in our tests on four magnetic dioxides of actinides HSE06 missed the measured gap by 0.3 eV on average.", "The remaining notes are on the crystal's structure and ground state.", "A partly filled 5f shell has several states in r²SCAN, and a calculation can end in one that is up to 0.1 eV per atom above the lowest, with another gap and another ranking of the magnetic orders.", "r²SCAN puts the filled 5f levels of plutonium too high and the empty ones too low, so the real gap may be much wider than r²SCAN's.", "r²SCAN can choose the wrong magnetic order, or give one to a crystal that really has none."], "caution": "The crystal's structure or ground state is in some doubt; see the notes after the results.", "structure": {"cell": {"a": 6.119, "b": 3.583, "c": 6.205, "beta": 109.92}, "sites": [["Ca", "1a", 0, 0, 0], ["Ca", "1f", 0, 0.5, 0.5], ["Th", "1e", 0.5, 0.5, 0], ["Pu", "1g", 0.5, 0, 0.5], ["N", "2m", 0.2726, 0, 0.7542], ["N", "2n", 0.2816, 0.5, 0.271]], "relaxed_in": "r²SCAN", "starting_structure": "a calculated one from the Alexandria database"}, "values": {"refractive_index_at_long_wavelengths": 2.72, "electronic_permittivity": 7.41, "refractive_index_at_589_nm": 3.57, "refractive_index_at_589_nm_by_polarisation": {"at 4° from a": 2.8, "nearly perpendicular to the ab plane": 3.56, "along b": 4.23}, "birefringence_at_long_wavelengths": 0.39, "birefringence_at_589_nm": 1.426, "abbe_number": null, "onset_of_direct_absorption_at_1_per_μm_eV": 1.79, "onset_above_band_gap_eV": 0.07, "onset_of_direct_absorption_at_10_per_μm_eV": 2.11, "direct_absorption_at_589_nm_per_μm": 9.2, "efficiency_of_an_ideal_solar_cell_0.5_μm_thick_by_direct_absorption_percent": 26.2}, "ground_state": {"method": "r²SCAN", "program": "dft", "energy_above_hull_meV_per_atom": 20, "magnetic_order": "antiferromagnetic", "kind_of_order_is_decided_in_this_method": false}, "notes_on_the_results": {"notes": ["Every transition is moved up by 0.85 eV, which makes the least direct gap 1.72 eV, as in HSE06. That is also its band gap.", "The transition across r²SCAN's least direct gap is forbidden or nearly so: its Kane energy 2|p|²/m is under 0.01 eV. No transition at that point up to 3.0 eV higher has a mean Kane energy of 1 eV.", "Some polarisation reaches 1 per μm at 1.75 eV, and at 2.06 eV all of them do, a spread of 0.31 eV. The first polarisation lies at 4° from c and the last perpendicular to the bc plane, 87° apart.", "Up to 9 eV, the mean ε₂, smoothed by 0.1 eV, has peaks of 5.6 at 2.5 eV, 5.7 at 5.2 eV and 5.6 at 5.9 eV.", "Light of 589 nm lies above the direct gap, so the index there is the real part of a complex one, which we haven't tested and which can change fast with the wavelength. The mean index doesn't rise from 656 nm to 486, where it is 3.22 and 2.89, so it has no Abbe number.", "Sunlight (AM1.5G) offers 21.8 mA/cm² above the band gap of 1.72 eV, of which a film 500 nm thick on a mirror, with no reflection at its front, absorbs 20.0. With only the radiative loss of a perfect absorber with that gap, a film's efficiency would be 26.2%.", "The remaining notes are on the crystal's structure and ground state.", "The ground state's moments on plutonium are the spins alone, without the orbital moments that spin–orbit coupling brings. The real moments on plutonium, and their order, may be quite different, or they may vanish.", "The magnetic order is undecided, since the lowest states are too close to rank with confidence.", "The gap depends on the order: in r²SCAN and on the same k-points, another state, with a net moment of 4.0 μB per formula unit, has a gap that is 0.32 eV narrower."]}, "run_times": {"this_property": ["HSE06 single point with band energies, 2 runs (16 atoms, 30 k-points, bands at 6 k-points, spin-polarised): 6.6 to 8.9 min each on 16 vCPUs (Intel Xeon).", "PBEsol+U single point, 2 runs (16 atoms, 8 k-points, spin-polarised): 13 to 15 s each on 4 vCPUs (Intel Xeon).", "PBEsol+U search for the lowest filling of the orbitals (16 atoms, 8 k-points, spin-polarised, light settings): 58 s on 4 vCPUs (Intel Xeon).", "r²SCAN single point with independent-particle optics, 2 runs (16 atoms, 168 k-points, spin-polarised): 73 s (1 k-point for the optics, 90 empty bands) and 16 min (121 empty bands, k·p interpolation between the k-points) on 16 vCPUs (Intel Xeon).", "Together these used 8.9 vCPU-hours."]}}